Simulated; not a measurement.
{"formula": "Cs2PoBr6", "space_group": "Fm-3m", "property": "effective masses", "method": {"name": "r²SCAN+rVV10 without spin–orbit coupling or phonons, as the bare bands' conductivity masses, averaged over each edge's carriers at 300 K", "program": "The DFT code and BoltzTraP2 26.3.1", "known_error": "Without spin–orbit coupling, masses in compounds of Tl, Pb, Bi, Po or At can be far off, and in our tests on two lead chalcogenides were about four times the measured ones or more."}, "notes": ["The distance to the next band is the least at one k-point, among the states within 0.1 eV of the edge.", "Spin–orbit coupling on its heavy atoms can change the masses markedly.", "The remaining notes are on the crystal's structure and ground state.", "Nearly all the compounds of Po from which the hull is built are copies of like elements' compounds, so a missing competing phase is likelier than usual.", "Without spin–orbit coupling, the gap in r²SCAN+rVV10 of a compound of Pb, Bi or Po can be far wider than the real one, as it is in PbTe and Bi₂Te₃.", "With spin–orbit coupling a gap in r²SCAN+rVV10 is usually too narrow, so it needn't be nearer the real one than the gap without."], "caution": "Some of these results are doubtful; see the notes after them.", "structure": {"cell": {"a": 10.953}, "sites": [["Cs", "8c", 0.25, 0.25, 0.25], ["Po", "4a", 0, 0, 0], ["Br", "24e", 0.2526, 0, 0]], "relaxed_in": "r²SCAN+rVV10", "starting_structure": "a calculated one from the Materials Cloud three-dimensional crystals database, as copied in the data set Massive Atomic Diversity"}, "values": {"electron_mass_mₑ": 0.44, "electron_density_of_states_mass_mₑ": 1.1, "effective_density_of_conduction_states_at_300_K_per_cm3": 3e+19, "conduction_bottom_at": "L", "distance_to_the_next_conduction_band_eV": 1.01, "hole_mass_mₑ": 2.1, "hole_density_of_states_mass_mₑ": 7.4, "effective_density_of_valence_states_at_300_K_per_cm3": 5.1e+20, "valence_top_at": "W", "distance_to_the_next_valence_band_eV": 0.08}, "ground_state": {"method": "r²SCAN+rVV10", "program": "dft", "energy_above_hull_meV_per_atom": 0, "magnetic_order": "none"}, "notes_on_the_results": {"notes": ["With spin–orbit coupling the conduction bottom is at Γ, so the electrons' masses may differ from these.", "With spin–orbit coupling the valence top is at X, so the holes' masses may differ from these."]}, "run_times": {"this_property": ["r²SCAN+rVV10 single point with band energies, 2 runs (9 atoms, 3×3×3 k-mesh): 8 s (bands at 8 k-points) and 14 s (bands at 16 k-points) on 4 vCPUs (AMD EPYC).", "r²SCAN+rVV10 single point with band energies, 4 runs (9 atoms, 3×3×3 k-mesh): from 9 s (bands at 96 k-points) to 28 s (bands at 320 k-points) on 16 vCPUs (AMD EPYC), summing to 84 s.", "BoltzTraP2, band interpolation and Boltzmann transport (9 atoms, 5 bands, 327 irreducible k-points): 10 s on 4 vCPUs (AMD EPYC).", "Together these used 25 vCPU-minutes."]}}